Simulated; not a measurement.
{"material": "amorphous SiO₂/largely crystalline HfO₂ with an oxide layer of 75% Ga and 25% C", "family": "dipole layers between amorphous silica and largely crystalline hafnia", "design": {"dopant": "C", "codopant": "Ga", "share": 75}, "added_cations_1e14_per_cm2": {"C": 1.81, "Ga": 5.44}, "method": "Learned potentials made this structure. NEP89 quenched the two films, and PET-MAD relaxed them, and then, with every mass set to 25 u, melted the middle of the stack at 5000 K, held it at 3200 K for 4.5 ps, cooled it to 1400 K in 9 ps and then to 100 K, and relaxed it. r²SCAN at 500 eV (PAW, Γ point, dipole correction) then relaxed it for up to 12 steps, towards 0.12 eV/Å. Atoms tagged 0 stayed where the potentials put them, and those tagged 2 moved as one body. The undoped stacks' and crystalline oxides' values were calculated beforehand in the DFT code, with the same PAW files. A threshold shift is the vacuum step of a blank, which is the same stack with a layer of HfO₂, less this stack's. In trials with C alone, no chain of bonds joined the silica to the hafnia in 12 of 16 cells. The shift of such a cell is that of two separate faces with the oxide between them, and not of a bonded gate stack. About half of the carbon was free CO₂.", "check_against_measurements": "This method missed its check: for six elements, differences between mean shifts were 0.32 V off, where 0.25 was allowed and predicting no change gives 0.44. That supports a large change's direction, and not its size. The other quantities are unchecked. No measured shift was compared for C. No measured shift was compared for Ga.", "limits": "There is no silicon channel, gate metal or fixed charge, and the layer was put at the interface by hand. The potentials have no explicit long-range electrostatics. PET-MAD's energies favour large dipoles more than r²SCAN's do, so it probably exaggerates differences between layers. The slab's free faces can set its gap. The melt's height is fixed by an assumed volume for each oxide, which the added thickness mostly repeats.", "note": "This is one small glass. Its step scatters from glass to glass by 0.6 to 1.2 V, depending on the layer, so only the mean of many is a prediction. A state's shares are as the DFT code divides it among the atoms, and another division would give other shares.", "zero_of_the_shifts": "The blank only adds HfO₂ to HfO₂, which should shift nothing, yet its vacuum step lies 0.26 ± 0.05 V from that of the stack with no layer, for an unknown cause. So the zero of these shifts is unsure by about that much, and those from the blank were mostly more negative than the measured ones.", "threshold_shift_of_all_cells_V": {"mean": 0.051, "standard_error": 0.082, "cells": 126, "mean_from_the_stack_with_no_layer": 0.314}, "r2SCAN": {"vacuum_step_hafnia_less_silica_eV": -1.893, "slab_gap_eV": 4.389, "highest_filled_state_shares": {"Si": 0.0, "O": 0.95, "Hf": 0.03, "Ga": 0.01, "C": 0.0}, "lowest_empty_state_shares": {"Si": 0.02, "O": 0.51, "Hf": 0.19, "Ga": 0.27, "C": 0.01}, "threshold_shift_V": 0.266, "largest_force_left_eV_per_angstrom": 0.383, "dopants": {"C": {"effective_coordination_number": 2.48, "oxygen_bond_angstrom": 1.217, "share_of_its_oxygens_on_Si": 0.0, "share_of_its_oxygens_on_Hf": 0.6}, "Ga": {"effective_coordination_number": 3.86, "oxygen_bond_angstrom": 1.849, "share_of_its_oxygens_on_Si": 0.32, "share_of_its_oxygens_on_Hf": 0.64}}, "Si_O_Si_bridges": 42, "oxygens_on_one_Si": 13, "O_O_bonds": 0}, "structure_from_the_learned_potentials": {"cell_angstrom": [10.5, 10.5, 29.0], "elements": "Si Si O O Si O O Si O Si Si Si O O O O Si Si O O O O Si O O O O O Si O Si O O O O O Si O Si O Si O O O O O O O O O Si O Si Si Si Si O Si O O O O O Si Si O O O O O O Si O O O O O O Hf O O O O O Hf O O Hf O Hf O O Hf O O O Hf Hf O Hf Hf O O Hf O O O O Hf Hf O Hf Hf Hf O O O O Hf O O O O O O O Hf O Hf Hf O O Hf O O O O Hf Hf Hf O Hf O O Ga O O O Ga Ga C O O O O O O Ga Ga Ga O O C O O", "tags": "100111101110010111010010101001011010100111000111111010001110000100111010112212212112222221111121121222211212222121211112221111112122212121211122111111111111111111111", "positions_angstrom": [[8.165, 6.977, 13.962], [10.06, 7.42, 6.28], [2.42, 7.739, 7.419], [3.816, 7.634, 9.53], [1.128, 4.025, 18.869], [0.582, 3.449, 9.425], [6.125, 6.172, 9.646], [6.4, 3.985, 6.827], [6.001, 0.252, 10.84], [2.7, 1.791, 11.823], [8.042, 2.677, 11.18], [7.18, 6.887, 5.974], [9.618, 8.591, 7.332], [4.305, 2.057, 11.873], [2.889, 2.609, 8.343], [0.714, 9.539, 9.9], [0.455, 3.734, 11.017], [7.347, 5.095, 9.475], [6.654, 5.325, 5.884], [0.352, 5.356, 11.277], [2.307, 5.9, 5.623], [6.117, 7.909, 5.243], [4.574, 6.28, 10.148], [0.992, 3.598, 6.817], [4.116, 4.696, 9.87], [8.722, 7.001, 5.414], [1.901, 8.347, 11.961], [6.251, 1.048, 8.39], [8.091, 9.01, 7.697], [7.413, 5.949, 15.043], [3.432, 8.661, 8.269], [2.311, 0.973, 10.48], [2.298, 0.928, 13.135], [0.709, 1.144, 8.264], [7.21, 3.916, 10.564], [4.889, 4.062, 7.396], [9.497, 6.298, 11.29], [2.571, 5.163, 8.097], [4.986, 8.916, 5.868], [0.082, 10.211, 12.425], [1.61, 0.2, 9.251], [9.893, 7.855, 11.291], [0.806, 8.001, 5.376], [0.138, 6.085, 7.041], [6.625, 2.439, 6.246], [5.496, 0.32, 13.428], [8.214, 1.472, 10.099], [8.68, 6.087, 12.691], [9.553, 3.114, 11.595], [8.683, 5.914, 9.932], [0.849, 0.41, 13.714], [2.778, 10.134, 8.262], [0.528, 8.995, 11.427], [1.266, 2.675, 8.152], [3.678, 4.028, 8.463], [6.469, 0.862, 6.766], [4.288, 6.431, 11.738], [5.696, 1.207, 12.142], [7.032, 2.148, 12.34], [7.447, 4.266, 8.026], [7.717, 10.283, 6.71], [4.834, 8.659, 7.475], [3.55, 8.438, 5.182], [7.068, 0.42, 9.643], [1.484, 5.181, 6.871], [7.299, 7.582, 7.46], [1.781, 3.156, 11.771], [7.788, 9.53, 9.199], [0.308, 4.648, 15.82], [5.354, 0.035, 5.841], [0.09, 2.894, 18.048], [2.321, 7.546, 5.804], [5.725, 7.231, 17.331], [9.45, 7.277, 14.996], [3.64, 4.266, 23.767], [6.085, 7.76, 23.815], [5.397, 2.165, 18.697], [6.405, 6.009, 22.003], [7.522, 0.761, 22.283], [0.629, 5.559, 18.402], [3.684, 6.005, 21.807], [0.19, 1.739, 14.365], [3.111, 6.348, 17.959], [8.939, 9.508, 21.806], [7.523, 4.26, 22.289], [8.893, 7.761, 23.764], [3.639, 0.761, 23.758], [2.274, 7.758, 22.284], [6.08, 0.756, 23.808], [2.108, 5.526, 15.452], [7.774, 0.705, 20.165], [7.794, 9.389, 18.198], [9.286, 9.317, 19.56], [8.315, 5.479, 17.871], [8.887, 0.763, 23.759], [8.044, 10.045, 14.919], [10.065, 2.596, 16.042], [10.187, 6.008, 23.392], [5.014, 7.725, 19.911], [2.274, 4.26, 22.289], [4.938, 9.506, 23.386], [6.404, 2.511, 22.0], [1.159, 9.509, 22.005], [6.668, 3.95, 18.47], [10.324, 0.504, 19.637], [6.084, 4.256, 23.818], [9.118, 0.755, 16.422], [8.932, 2.514, 21.806], [4.936, 6.007, 23.394], [2.27, 0.76, 22.287], [3.683, 2.516, 21.808], [1.342, 7.509, 18.378], [7.525, 7.758, 22.288], [3.697, 2.707, 19.603], [1.155, 6.008, 21.998], [10.354, 7.601, 19.844], [4.938, 9.033, 15.39], [10.377, 8.688, 17.584], [9.384, 2.223, 19.729], [8.891, 4.266, 23.764], [3.687, 9.506, 21.802], [1.154, 2.509, 21.997], [2.943, 0.833, 20.054], [1.669, 7.37, 16.125], [2.46, 7.753, 20.157], [10.414, 4.034, 20.109], [3.922, 7.974, 16.559], [5.78, 4.308, 16.797], [10.186, 9.508, 23.394], [3.926, 6.076, 19.745], [0.835, 7.756, 23.814], [0.83, 0.76, 23.816], [4.936, 2.509, 23.393], [2.401, 4.396, 20.17], [0.834, 4.256, 23.815], [7.786, 4.386, 20.184], [3.643, 7.759, 23.757], [3.677, 9.467, 19.688], [10.185, 2.509, 23.391], [9.264, 5.811, 19.696], [5.039, 4.443, 19.653], [6.777, 0.708, 18.362], [6.41, 9.507, 21.995], [8.933, 6.011, 21.806], [5.818, 5.869, 15.977], [3.093, 3.418, 15.245], [7.807, 7.59, 20.052], [1.926, 5.833, 13.616], [0.117, 8.53, 15.751], [6.298, 9.487, 14.287], [8.024, 0.382, 15.869], [2.471, 3.291, 18.127], [3.805, 1.396, 16.118], [2.782, 9.032, 17.924], [4.094, 6.253, 15.391], [6.888, 0.802, 16.306], [5.314, 9.858, 18.66], [6.484, 8.136, 18.798], [8.941, 5.265, 16.102], [2.664, 6.805, 12.335], [1.014, 9.786, 14.858], [8.473, 3.526, 15.705], [3.467, 2.403, 15.698], [7.976, 2.429, 18.298], [7.132, 8.077, 13.49]]}, "structure_after_r2SCAN": {"cell_angstrom": [10.5, 10.5, 29.0], "elements": "Si Si O O Si O O Si O Si Si Si O O O O Si Si O O O O Si O O O O O Si O Si O O O O O Si O Si O Si O O O O O O O O O Si O Si Si Si Si O Si O O O O O Si Si O O O O O O Si O O O O O O Hf O O O O O Hf O O Hf O Hf O O Hf O O O Hf Hf O Hf Hf O O Hf O O O O Hf Hf O Hf Hf Hf O O O O Hf O O O O O O O Hf O Hf Hf O O Hf O O O O Hf Hf Hf O Hf O O Ga O O O Ga Ga C O O O O O O Ga Ga Ga O O C O O", "tags": "100111101110010111010010101001011010100111000111111010001110000100111010112212212112222221111121121222211212222121211112221111112122212121211122111111111111111111111", "positions_angstrom": [[8.152, 6.816, 13.964], [10.06, 7.42, 6.28], [2.42, 7.739, 7.419], [3.832, 7.621, 9.521], [1.125, 3.493, 18.81], [0.583, 3.414, 9.446], [6.132, 6.14, 9.657], [6.4, 3.985, 6.827], [5.96, 0.202, 10.808], [2.68, 1.7, 11.821], [7.995, 2.624, 11.206], [7.18, 6.887, 5.974], [9.618, 8.591, 7.332], [4.276, 2.012, 11.861], [2.889, 2.609, 8.343], [0.709, 9.473, 9.852], [0.43, 3.657, 11.041], [7.331, 5.041, 9.49], [6.654, 5.325, 5.884], [0.359, 5.282, 11.285], [2.307, 5.9, 5.623], [6.117, 7.909, 5.243], [4.58, 6.268, 10.146], [0.992, 3.598, 6.817], [4.108, 4.684, 9.872], [8.722, 7.001, 5.414], [1.885, 8.194, 11.88], [6.251, 1.048, 8.39], [8.091, 9.01, 7.697], [7.539, 5.658, 15.047], [3.432, 8.661, 8.269], [2.28, 0.923, 10.468], [2.357, 0.752, 13.097], [0.709, 1.144, 8.264], [7.163, 3.855, 10.572], [4.889, 4.062, 7.396], [9.492, 6.207, 11.274], [2.571, 5.163, 8.097], [4.986, 8.916, 5.868], [0.117, 10.059, 12.392], [1.585, 0.168, 9.232], [9.862, 7.767, 11.233], [0.806, 8.001, 5.376], [0.138, 6.085, 7.041], [6.625, 2.439, 6.246], [5.383, 0.168, 13.354], [8.194, 1.428, 10.125], [8.657, 5.978, 12.653], [9.51, 3.07, 11.61], [8.695, 5.812, 9.918], [0.934, 0.178, 13.671], [2.778, 10.134, 8.262], [0.525, 8.872, 11.357], [1.266, 2.675, 8.152], [3.678, 4.028, 8.463], [6.469, 0.862, 6.766], [4.284, 6.395, 11.736], [5.643, 1.126, 12.125], [6.976, 2.069, 12.35], [7.447, 4.266, 8.026], [7.717, 10.283, 6.71], [4.834, 8.659, 7.475], [3.55, 8.438, 5.182], [7.05, 0.392, 9.639], [1.484, 5.181, 6.871], [7.299, 7.582, 7.46], [1.728, 3.043, 11.819], [7.777, 9.509, 9.2], [0.205, 4.302, 15.733], [5.354, 0.035, 5.841], [0.048, 2.423, 17.965], [2.321, 7.546, 5.804], [5.742, 6.865, 17.148], [9.423, 7.34, 14.825], [3.654, 3.69, 23.682], [6.099, 7.184, 23.73], [5.397, 1.626, 18.587], [6.419, 5.432, 21.918], [7.536, 0.184, 22.197], [0.633, 5.04, 18.362], [3.698, 5.429, 21.721], [0.252, 1.496, 14.307], [3.074, 5.826, 17.828], [8.952, 8.932, 21.721], [7.536, 3.683, 22.204], [8.906, 7.184, 23.678], [3.653, 0.185, 23.673], [2.287, 7.181, 22.199], [6.094, 0.18, 23.722], [2.041, 5.194, 15.357], [7.765, 0.167, 20.07], [7.808, 8.852, 18.105], [9.306, 8.815, 19.456], [8.295, 4.957, 17.833], [8.9, 0.186, 23.674], [7.956, 9.951, 14.487], [10.007, 2.147, 15.984], [10.2, 5.432, 23.306], [5.022, 7.125, 19.775], [2.287, 3.683, 22.204], [4.952, 8.93, 23.301], [6.418, 1.934, 21.915], [1.172, 8.933, 21.919], [6.653, 3.413, 18.366], [10.309, 0.023, 19.578], [6.098, 3.679, 23.733], [9.107, 0.265, 16.213], [8.946, 1.937, 21.721], [4.95, 5.431, 23.309], [2.284, 0.184, 22.202], [3.697, 1.94, 21.723], [1.334, 7.014, 18.286], [7.539, 7.182, 22.203], [3.702, 2.13, 19.511], [1.168, 5.432, 21.912], [10.343, 7.076, 19.748], [4.769, 8.779, 15.269], [10.43, 8.326, 17.563], [9.341, 1.728, 19.641], [8.904, 3.69, 23.679], [3.7, 8.93, 21.717], [1.167, 1.933, 21.912], [2.966, 0.264, 19.987], [1.633, 7.021, 16.055], [2.461, 7.183, 20.072], [10.439, 3.488, 20.068], [3.924, 7.589, 16.438], [5.822, 3.924, 16.698], [10.199, 8.932, 23.308], [3.878, 5.516, 19.628], [0.849, 7.18, 23.729], [0.843, 0.184, 23.731], [4.949, 1.933, 23.308], [2.408, 3.842, 20.084], [0.847, 3.68, 23.729], [7.812, 3.768, 20.083], [3.656, 7.183, 23.672], [3.702, 8.905, 19.619], [10.198, 1.933, 23.306], [9.281, 5.276, 19.628], [5.023, 3.901, 19.536], [6.787, 0.165, 18.257], [6.423, 8.931, 21.91], [8.946, 5.434, 21.721], [5.83, 5.478, 15.85], [3.0, 3.119, 15.175], [7.806, 7.03, 19.97], [1.896, 5.645, 13.555], [0.165, 8.333, 15.712], [6.131, 9.276, 14.165], [7.988, -0.001, 15.615], [2.44, 2.699, 18.074], [4.031, 1.202, 15.967], [2.791, 8.524, 17.884], [4.08, 5.857, 15.295], [6.868, 0.235, 16.205], [5.331, 9.326, 18.621], [6.505, 7.59, 18.701], [8.852, 4.728, 16.051], [2.622, 6.651, 12.288], [1.124, 9.56, 14.823], [8.385, 3.018, 15.616], [3.539, 2.158, 15.591], [7.967, 1.881, 18.161], [6.902, 7.727, 13.593]]}, "run_times": ["melt and quench of 2 cells with the learned potential PET-MAD, 64 runs (165 atoms): 2,053 to 5,381 s each on 4 vCPUs (AMD EPYC, Intel Xeon).", "r²SCAN relaxation, 126 runs (165 atoms): 139 to 1,157 s each on 16 vCPUs (AMD EPYC, Intel Xeon).", "HSE06 single point, 4 runs (165 atoms): 400 to 751 s each on 16 vCPUs (AMD EPYC, Intel Xeon)."]}